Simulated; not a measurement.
{"formula": "BaFe2S4", "space_group": "I4/m", "property": "pair of antisites", "of": {"defect": "Ba and Fe on each other's sites", "charge": 0}, "method": {"name": "r²SCAN supercell, relaxed in a fixed cell", "program": "dft", "known_error": "It wasn't checked against measurement; in our tests larger cells changed it by up to 0.52 eV, and may change it by more where the two atoms aren't neighbours or leave their sites."}, "notes": ["Only the neutral defect was calculated, though in a crystal with a gap a charged one may cost less.", "The remaining notes are on the crystal's structure and ground state.", "A real form can lie above another if it is made at high pressure or temperature. DFT can also misrank two forms, as r²SCAN puts rutile above anatase, and hcp Co above bcc.", "r²SCAN can choose the wrong magnetic order, or give one to a crystal that really has none."], "caution": "The crystal's structure or ground state is in some doubt; see the notes after the results.", "structure": {"cell": {"a": 7.752, "c": 5.351}, "sites": [["Ba", "2a", 0, 0, 0], ["Fe", "4d", 0, 0.5, 0.25], ["S", "8h", 0.1945, 0.3801, 0]], "relaxed_in": "r²SCAN", "starting_structure": "a calculated one from the Materials Project"}, "values": {"energy_to_exchange_two_nearby_atoms_eV": null}, "ground_state": {"method": "r²SCAN", "program": "dft", "energy_above_hull_meV_per_atom": 9, "magnetic_order": "antiferromagnetic"}, "notes_on_the_results": {"notes": ["Its energy isn't settled. Of the 27 atoms over 5.0 Å away, it moves 2 by more than the 0.5 Å that is allowed. The largest such move is Ba's 0.60 Å, so the supercell may be too small for it, or the crystal unstable. A pair that lies 0.54 eV above the cheapest fails a check. Of the 31 atoms over 5.0 Å away, it moves 1 by more than the 0.5 Å that is allowed. The largest such move is Ba's 0.67 Å, so the supercell may be too small for it, or the crystal unstable. In a supercell of 63 atoms that repeats every 11.0 Å, the calculation gave 5.71 eV for the exchange of Ba–Fe (5.58 Å). The swap is set against the supercell relaxed without it, which lies 0.09 eV under the undistorted crystal. A lone swap's energy in this crystal may be very different, so nothing here counts as a value. A learned potential (PET-OMat) gave DFT its first guess.", "The remaining notes are on the crystal's structure and ground state.", "The crystal lies 9 meV per atom above another structure of this formula, one from the Materials Project in space group I422.", "Without a U, the gap in r²SCAN of a compound with moments on an open d shell can be several times too narrow."]}, "run_times": {"this_property": ["The learned potential PET-OMat, relaxations of a supercell with an antisite pair, 2 runs (63 atoms, 1 defect position): 55 to 92 s each on 16 vCPUs.", "r²SCAN relaxation in a fixed cell, 4 runs (63 atoms, 4 k-points, spin-polarised): from 86 s (10 steps) to 2.4 min (13 steps) on 16 vCPUs, summing to 7.1 min.", "r²SCAN single point, 6 runs (63 atoms, spin-polarised): from 36 s (4 k-points) to 5.0 min (12 k-points) on 16 vCPUs (Intel Xeon), summing to 12 min.", "r²SCAN single point, 2 runs (7 atoms, spin-polarised): 8 s (36 k-points) and 16 s (108 k-points) on 4 vCPUs (AMD EPYC).", "Together these used 5.7 vCPU-hours.", "Its runs, timed or not, include those on the perfect crystal."]}}